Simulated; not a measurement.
{"formula": "BeGeAs2", "space_group": "I-42d", "property": "point defect", "of": {"defect": "Al on Ge's site"}, "method": {"name": "HSE06 supercell at one k-point, with the atoms held where r²SCAN left them after a search in PBEsol, and corrected for its size", "program": "VASP 6.6.1, with our DFT code for the band gap and the permittivities, and pydefect 0.10.1 for the correction", "known_error": "Only two deep acceptors' levels were checked, which were 0.06 and 0.13 eV deeper than measured."}, "notes": ["Charges from +1 to −1 were calculated, in a supercell of 48 atoms whose images lie 10.1 Å apart. There, at one mean-value k-point, away from Γ, VASP relaxed six defect structures with PBEsol, and then, with r²SCAN, the best at each charge that the defect held. A relaxation stops, often at its first step in the second functional, once it is predicted to gain under 4 meV more in the first or 8 meV in the second, and that gain is counted. One that runs out of steps may have up to 50 meV left. The size correction (after Kumagai and Oba) uses a static permittivity of 12.1 to 12.3 by axis.", "Only the nearest neighbours are listed, so longer bonds may be left out.", "A shallow level's depth isn't the hybrid's own, since the model takes its mass and permittivity from the study in r²SCAN."], "structure": {"cell": {"a": 5.4, "c": 10.849}, "sites": [["Be", "4a", 0, 0, 0], ["Ge", "4b", 0, 0, 0.5], ["As", "8d", 0.2217, 0.25, 0.125]], "relaxed_in": "r²SCAN", "starting_structure": "a calculated one from the Materials Project"}, "values": {"host_band_gap_eV": 1.3, "stable_charges": [0, -1], "transition_levels": [{"charges": "0/-1", "above_valence_band_eV": 0.04, "below_conduction_band_eV": 1.26, "kind": "shallow acceptor"}]}, "ground_state": {"method": "r²SCAN", "program": "our DFT code", "energy_above_hull_meV_per_atom": 0, "magnetic_order": "none"}, "notes_on_the_results": {"notes": ["VASP then ran HSE06 on two of the defect's structures and on the perfect cell, with the atoms held. Those are the states that were stable in r²SCAN or might become so, and the hybrid hasn't tested any other charge. The valence-band top is the perfect cell's highest level, moved by r²SCAN's step from its k-point to the true top, and the gap of 1.3 eV is HSE06's by our DFT code.", "As the Fermi level rises through the gap, the defect's charge goes from 0 to −1. (0/−1) is shallow: no deeper state of its hole was found, and a hydrogen-like model with a calculated band mass of 0.39 free-electron masses binds it by roughly 0.035 eV. No positive state was found to be stable in the gap.", "Counting from the valence-band top, the study from r²SCAN's energies, in the same gap, has (0/−1) shallow, about 0.035 eV from the valence-band top by a hydrogen-like model.", "At a charge of −1, it has 4 As at 2.43 Å, where Ge had 4 As at 2.43 Å.", "The remaining notes are on the crystal's structure and ground state.", "At its size, the gap in r²SCAN is typically 20 to 40% too narrow, by our tests, and can be under half the real one."]}, "run_times": {"this_property": ["Our DFT code, r²SCAN single point (8 atoms, 75 k-points): 8 s on 4 vCPUs (AMD EPYC).", "Our DFT code, HSE06 single point with band energies (8 atoms, 5×5×5 k-mesh, bands at 4 k-points): 63 s on 16 vCPUs (AMD EPYC).", "Our DFT code, r²SCAN single point with band energies (8 atoms, 147 k-points, bands at 4 k-points): 8 s on 4 vCPUs (AMD EPYC).", "Our DFT code, r²SCAN DFPT Γ-point phonons, permittivity and Born charges with their ground state (8 atoms, 147 k-points, 8×8×8 k-mesh for the density and further k-points of its own for the field's response): 3.5 min on 4 vCPUs (Intel Xeon 6975P-C).", "pydefect, finite-size charge corrections, 6 runs: 2 to 3 s each on 4 vCPUs (Intel Xeon), summing to 13 s.", "Its runs, timed or not, include those on the perfect crystal, and the semilocal search for the defect's structures."]}}